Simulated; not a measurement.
{"formula": "LiCd2InSe4", "space_group": "Cm", "property": "Bader charges", "method": {"name": "r²SCAN+rVV10, with Bader's analysis of the density", "program": "our DFT code", "known_error": "In our tests on over 100 crystals, our DFT code's and VASP's mean charges of an element differed by 0.01 e in the median, and by about 0.3 e at most, in perchlorates, where our DFT code's match a calculation with all the electrons."}, "notes": ["Sites are numbered by element in the order of the structure's list, and are given only where an element's atoms differ by 0.05 e or more.", "A Bader charge is not an oxidation state: in a salt it's usually smaller, and in an alloy it also counts how the atoms share the space.", "Our own script averages the atoms' charges, and gives any maximum of the density on a bond between two like atoms of a non-metal or metalloid to those atoms.", "The remaining notes are on the crystal's structure and ground state.", "The gap in r²SCAN+rVV10 is typically 20 to 30% too narrow, by our tests."], "structure": {"cell": {"a": 15.678, "b": 4.241, "c": 7.392, "beta": 117.95}, "sites": [["Li", "2a", 0, 0, 0], ["Cd", "2a", 0.2463, 0, 0.8887], ["Cd", "2a", 0.7476, 0, 0.4203], ["In", "2a", 0.4993, 0, 0.4689], ["Se", "2a", 0.0534, 0, 0.7123], ["Se", "2a", 0.3109, 0, 0.2962], ["Se", "2a", 0.5594, 0, 0.2035], ["Se", "2a", 0.8195, 0, 0.8141]], "relaxed_in": "r²SCAN+rVV10", "starting_structure": "a calculated one, made by putting other elements into a structure from the Materials Project or the Crystallography Open Database and relaxing it with the learned potential PET-OMat"}, "values": {"mean_charges_e": {"Li": 0.88, "Cd": 0.8, "In": 1.17, "Se": -0.91}, "charges_of_unlike_sites_e": {"Se1": -0.89, "Se2": -0.83, "Se3": -1.02, "Se4": -0.91}, "mean_basin_volumes_Å3": {"Li": 3.8, "Cd": 21.8, "In": 21.3, "Se": 37.1}}, "ground_state": {"method": "r²SCAN+rVV10", "program": "our DFT code", "energy_above_hull_meV_per_atom": 17, "magnetic_order": "none"}, "run_times": {"this_property": ["Our DFT code, r²SCAN+rVV10 single point with Bader charges (8 atoms, 200 k-points): 81 s on 4 vCPUs (Intel Xeon)."]}}